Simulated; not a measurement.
{"formula": "Pd3B", "space_group": "Pnma", "property": "dilute substitutional solute", "of": {"solute": "O", "on_the_site_of": "B"}, "method": {"name": "r²SCAN supercell, relaxed in a fixed cell and corrected for its strain", "program": "dft", "known_error": "In pure non-magnetic metals, plain r²SCAN missed 22 measured heats of solution by 0.13 eV on average and up to 0.5, 32 changes of volume by 0.6 Å³ and up to 3.8, with transition metals' the worst, and 18 bindings with a vacancy by 0.07 eV and up to 0.2, and all three heats at saturation were 0.3 to 0.7 eV too high; no compound was checked."}, "notes": ["One atom of O took the place of one of B in a supercell of 64 atoms that repeats every 9.7 Å, and the atoms were relaxed in the fixed cell."], "values": {"replaces": "B", "heat_of_solution_from_its_element_eV": 0.34, "chemical_potential_of_the_replaced_atom_for_that_heat_from_its_element_eV": -0.56, "heat_of_solution_at_saturation_eV": 4.21, "change_of_volume_Å3_per_solute_atom": 4.4}, "structure": {"cell": {"a": 5.483, "b": 7.629, "c": 4.862}, "sites": [["Pd", "4c", 0.0387, 0.25, 0.1587], ["Pd", "8d", 0.1791, 0.0718, 0.6762], ["B", "4c", 0.3886, 0.25, 0.9349]], "relaxed_in": "r²SCAN", "starting_structure": "a measured one from the Crystallography Open Database"}, "ground_state": {"method": "r²SCAN", "program": "dft", "energy_above_hull_meV_per_atom": 0, "magnetic_order": "none"}, "notes_on_the_results": {"notes": ["Its heat of solution on B is 0.34 eV, counted from O₂ molecules. That is for the growth of the host that favours the solute most, with a chemical potential, counted from the element at 0 K, of −0.56 eV for B, in equilibrium with solid Pd₄B from Alexandria. At saturation the heat on B is 4.21 eV, with chemical potentials, counted from the elements at 0 K, of −3.86 eV for O and −0.56 eV for B, in equilibrium with solid Pd₄B from Alexandria and solid B₂O₃ from the Materials Project. That heat depends on how stable solid Pd₄B really is, for which only a predicted structure was used. The higher the heat at saturation, the less dissolves there. The other elements' sites weren't calculated, and may be cheaper.", "Relaxing moves the nearest atoms: 6 Pd by 0.08 Å outwards on average. The O ends 0.71 Å off the site, and as nearest neighbours has 5 Pd at 2.12 to 2.18 Å. By the cell's stress and the host's bulk modulus, each atom of O would swell the crystal by 4.4 Å³, or 34% of a mean atom's volume. For the fixed cell's strain, 0.01 eV has been taken off its energy there. This state has no moments, and no run started with one on the solute.", "No site between the atoms was calculated. The cell was relaxed again after the O had been pushed 0.3 Å off its place, so that no symmetry could hold it. That lowered the cell's energy by 0.11 eV for the lone O on B, and the results above are for that form. A lower form may still have been missed. Zero-point motion and the entropy of vibrations are left out."]}, "run_times": {"this_property": ["Choice of a supercell: 2 s on 16 vCPUs (AMD EPYC).", "r²SCAN single point, 7 runs: from 18 s (16 atoms, 768 k-points) to 7.9 min (64 atoms, 192 k-points) on 16 vCPUs (AMD EPYC), summing to 17 min.", "r²SCAN relaxation in a fixed cell, 4 runs (64 atoms, 3×3×3 k-mesh): from 97 s (4 steps) to 3.3 min (5 steps) on 16 vCPUs, summing to 9.3 min.", "Together these used 7.1 vCPU-hours.", "Its runs, timed or not, include those on the perfect crystal, but not any shared ones behind its elements' energies and its competing phases."]}}